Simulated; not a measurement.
{"formula": "Na2H2P2O6·6H2O", "space_group": "C2/c", "property": "orbital make-up of the electronic states", "method": {"name": "r²SCAN+rVV10, with Löwdin's projections of the states", "program": "our DFT code", "known_error": "In our tests on 61 crystals, our DFT code and VASP agreed within 0.05 eV on a centre and 1 point on a share nine times in ten, but another choice of orbitals often changes a share by 10 to 60% of itself, and typically moves a centre by 0.1 eV, or by 0.3 for an early metal's d and 0.7 for a metal's p."}, "notes": ["Our DFT code projects the states on free atoms' orbitals, made orthogonal by Löwdin's method, and our own script averages over energy, so counts and shares are approximate.", "A shell's centre is the mean energy of the middle 80% of its filled states, over all its element's atoms, and its marks are the means around their 10% and 90% points. Its count includes its share of the bonds, so a formally empty shell has one too.", "What a shell has below the lowest energy that is counted, as in the 2s bands of N, O and F, is left out, so its count can be short.", "Energies are from the valence-band top, and states are counted down to −12 eV. A shell may have gaps between its marks, so its centre is a mean and needn't be a level. Weight in a distant band can pull a mark far out, and the centre too.", "The shares of the highest filled and the lowest empty state are means over any states that are degenerate with them. Those within 0.3 eV can differ, since a flatter band nearby can outweigh that state.", "The remaining notes are on the crystal's structure and ground state.", "The gap in r²SCAN+rVV10 is typically 20 to 30% too narrow, by our tests."], "caution": "Some of these results are doubtful; see the notes after them.", "values": {"filled_shells": {"H 1s": {"electrons_per_atom": 0.4, "centre_eV": -6.77, "lower_mark_eV": -8.0, "upper_mark_eV": -4.0}, "P 3p": {"electrons_per_atom": 1.5, "centre_eV": -5.15, "lower_mark_eV": -8.7, "upper_mark_eV": -1.6}, "O 2p": {"electrons_per_atom": 5.0, "centre_eV": -3.25, "lower_mark_eV": -7.2, "upper_mark_eV": -1.0}}, "shares_within_0.3_eV_of_the_valence_band_top_percent": {"O 2p": 74, "P 3p": 9, "H 1s": 1, "the rest": 15}, "shares_within_0.3_eV_of_the_conduction_band_bottom_percent": {"H 1s": 29, "P 3p": 6, "O 2p": 6, "the rest": 59}, "shares_of_the_highest_filled_state_percent": {"O 2p": 75, "P 3p": 10, "H 1s": 1, "the rest": 14}, "shares_of_the_lowest_empty_state_percent": {"H 1s": 28, "P 3p": 6, "O 2p": 5, "the rest": 62}}, "structure": {"cell": {"a": 13.874, "b": 6.867, "c": 12.39, "beta": 115.31}, "sites": [["Na", "8f", 0.2389, 0.1174, 0.2367], ["H", "8f", 0.0076, 0.0206, 0.8886], ["H", "8f", 0.0281, 0.321, 0.6405], ["H", "8f", 0.0615, 0.1567, 1.0005], ["H", "8f", 0.1684, 0.223, 0.5456], ["H", "8f", 0.1744, 0.1321, 0.8981], ["H", "8f", 0.2064, 0.4284, 0.0499], ["H", "8f", 0.2197, 0.3718, 0.4046], ["P", "8f", 0.002, 0.3707, 0.1625], ["O", "8f", 0.0458, 0.1459, 0.9157], ["O", "8f", 0.0599, 0.1927, 0.1485], ["O", "8f", 0.0731, 0.4436, 0.6718], ["O", "8f", 0.11, 0.4007, 0.4329], ["O", "8f", 0.2175, 0.1438, 0.612], ["O", "8f", 0.2357, 0.1247, 0.8791]], "relaxed_in": "r²SCAN+rVV10", "starting_structure": "a measured one from the Crystallography Open Database"}, "ground_state": {"method": "r²SCAN+rVV10", "program": "our DFT code", "energy_above_hull_meV_per_atom": 22, "magnetic_order": "none"}, "notes_on_the_results": {"notes": ["The rest of the states lies in shells that aren't named, such as most elements' outer s, or in no orbital, as between the atoms. At the conduction-band bottom it is so large that the named shells are a poor description. Most metals' empty p shells aren't projected on, so their neighbours' counts and shares take in part of that weight.", "The remaining notes are on the crystal's structure and ground state.", "Its volume ends 5% smaller than in the measured structure from which it began. The calculation leaves out thermal and zero-point expansion."]}, "run_times": {"this_property": ["Our DFT code, r²SCAN+rVV10 single point with density of states (60 atoms, 5×5×5 k-mesh, 10×10×10 k-mesh for the density of states): 2.2 min on 16 vCPUs (AMD EPYC)."]}}